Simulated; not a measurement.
{"formula": "KH", "space_group": "Fm-3m", "property": "relaxed structure and ground state", "method": {"name": "vdW-DF2", "program": "VASP 6.6.1", "in_general": "The crystal is relaxed with density functional theory in VASP, a plane-wave PAW code, using vdW-DF2, a nonlocal van der Waals functional, with spin. DFT starts from a learned potential's guess (PET-MAD or PET-OMat) where that lies near the starting structure, and from the starting structure too where the guess goes far. A few collinear magnetic orders are tried wherever a moment survives, and the relaxation keeps the starting symmetry unless such an order lowers it. All this is at 0 K, for perfectly ordered crystals, without zero-point energy, spin–orbit coupling or a Hubbard U. VASP gives the energies, forces and stresses, and our own optimiser moves the atoms and the cell, with the stress corrected for the finite cutoff."}, "values": {"volume_Å3_per_atom": 22.7, "density_g_per_cm3": 1.47, "formation_energy_eV_per_atom": -0.384, "band_gap_eV": 3.54, "least_direct_gap_eV": 3.54, "magnetic_order": "none"}, "structure": {"cell": {"a": 5.662}, "sites": [["K", "4a", 0, 0, 0], ["H", "4b", 0.5, 0.5, 0.5]], "relaxed_in": "vdW-DF2", "starting_structure": "a measured one from the Crystallography Open Database", "before_relaxation": {"space_group": "Fm-3m", "cell": {"a": 5.7}, "sites": [["K", "4a", 0, 0, 0], ["H", "4b", 0.5, 0.5, 0.5]]}}, "measured": ["Measured at an unlisted temperature: a = 5.700 Å (Wyckoff, Crystal Structures, volume 1, 1963; COD 9008653). The relaxed volume is 2.0% smaller."], "notes_on_the_results": {"notes": ["Relaxed KH: space group Fm-3m, 2 atoms in the primitive cell, 22.70 Å³ per atom, 1.47 g/cm³", "Neighbours: K has 6 H at 2.83 Å [KH₆ octahedron]. H has 6 K at 2.83 Å.", "Formation energy: −0.384 eV per atom, from bcc K (space group Im-3m) and H₂ molecules.", "Magnetism: no moments survive from a start with parallel spins.", "Band gap (vdW-DF2): 3.54 eV, direct, at L."]}, "run_times": {"this_calculation": ["VASP, vdW-DF2 single point (2 atoms, 5×5×5 k-mesh, spin-polarised, light settings): 11 s on 16 vCPUs (AMD EPYC).", "The learned potential PET-OMat, finite-difference Hessian to precondition DFT's relaxation, 2 runs (2 atoms): 8 to 11 s each on 4 vCPUs (Intel Xeon).", "VASP, vdW-DF2 relaxation, 2 runs (2 atoms): 19 s (432 k-points, 3 steps) and 24 s (5×5×5 k-mesh, 4 steps) on 16 vCPUs.", "VASP, vdW-DF2 single point with band energies (2 atoms, 6×6×6 k-mesh, bands at 55 k-points): 14 s on 16 vCPUs (AMD EPYC).", "Together these used 19 vCPU-minutes."]}}